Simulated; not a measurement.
{"formula": "TlCaSBr", "space_group": "R3m", "property": "relaxed structure and formation energy", "method": {"name": "r²SCAN+rVV10", "program": "our DFT code", "known_error": "On layered crystals in our tests, it missed measured formation enthalpies by 0.08 eV per atom and volumes by 1.9% on average. Its competing phases and elements may have used any of our builds. Put on one zero, their energies agreed within 0.13 meV per atom in nine of ten, but about one magnetic run in fifty ended in another state."}, "notes": ["A learned potential took the relaxation's first steps, and DFT finished it. No distortion of lower symmetry was looked for, except any that an order of spins or orbitals brings, so the crystal may be unstable against one.", "The values with spin–orbit coupling rest on a further run, with no atom moved. All the others leave it out. In our tests on six compounds, our DFT code and VASP differed by 0.01 eV per atom on average in the coupling's effect on the formation energy.", "The hull is built from a list of measured and predicted phases of these elements, in the same method. Most of those were relaxed by a learned potential and then loosely by DFT, which in a few left the potential's cell as it was.", "Without spin–orbit coupling, which lowers free atoms of Tl, Pb, Bi and Po, the cohesive energy is too high.", "Our list of phases has no other structure of this formula, so none was compared.", "Without spin–orbit coupling, the gap in r²SCAN+rVV10 of a halide of Tl or Pb is typically about 10% too narrow.", "With spin–orbit coupling a gap in r²SCAN+rVV10 is usually too narrow, so it needn't be nearer the real one than the gap without."], "structure": {"cell": {"a": 4.102, "c": 23.835}, "sites": [["Tl", "3a", 0, 0, 0], ["Ca", "3a", 0, 0, 0.1937], ["S", "3a", 0, 0, 0.5881], ["Br", "3a", 0, 0, 0.7866]], "relaxed_in": "r²SCAN+rVV10", "before_relaxation": {"source": "a calculated one from the Alexandria database", "space_group": "R3m", "cell": {"a": 4.176, "c": 24.378}, "sites": [["Tl", "3a", 0, 0, 0], ["Ca", "3a", 0, 0, 0.1969], ["S", "3a", 0, 0, 0.5899], ["Br", "3a", 0, 0, 0.7916]]}}, "values": {"formation_energy_eV_per_atom": -1.659, "energy_above_hull_meV_per_atom": 61, "cohesive_energy_eV_per_atom": 3.94, "band_gap_eV": 2.65, "gap_is_direct": false, "least_direct_gap_eV": 3.27, "density_g_per_cm3": 5.11, "volume_Å3_per_atom": 28.95, "magnetic_order": "none", "formation_energy_with_spin_orbit_eV_per_atom": -1.623, "band_gap_with_spin_orbit_eV": 2.47, "least_direct_gap_with_spin_orbit_eV": 3.12, "dimensions_of_bonding": 2, "is_polar": true, "nearest_neighbours_Å": {"Ca–S": 2.78, "Ca–Br": 2.95, "Tl–S": 3.02}, "neighbours": {"Tl": "3 S at 3.02 Å [TlS₃ trigonal pyramid]", "Ca": "3 S at 2.78 Å and 3 Br at 2.95 Å [CaS₃Br₃ octahedron, angles 88 to 95°]", "S": "3 Ca at 2.78 Å and 3 Tl at 3.02 Å", "Br": "3 Ca at 2.95 Å"}, "lowest_mixture_of_other_formulas": [{"formula": "TlBr", "space_group": "Pm-3m", "share_of_atoms": 0.5, "formation_energy_eV_per_atom": -0.954, "structure_is_from": "the Materials Project"}, {"formula": "CaS", "space_group": "Fm-3m", "share_of_atoms": 0.5, "formation_energy_eV_per_atom": -2.485, "structure_is_from": "the Materials Project"}], "energy_above_that_mixture_meV_per_atom": 61}, "notes_on_the_results": {"notes": ["Through its 3 S, Tl shares edges with 3 Ca, and corners with 6 Tl (Tl–S–Tl 86°) and 3 Ca. Through its 3 S and 3 Br, Ca shares edges with 3 Tl and 6 Ca, and corners with 3 Tl.", "The strongest bonds, judged by their lengths, form layers, and the shortest contact between those is Tl–Br at 3.71 Å.", "The formation energy is relative to hcp Tl, fcc Ca, orthorhombic S₈ and solid Br₂.", "No moments survive from a start with parallel spins.", "The band gap is indirect, from the zone-boundary point k = (0, 0, 1.5) to the zone-boundary point k = (0.5, 0, 0.5). The least direct gap lies at the zone-boundary point k = (0, 0, 1.5). Here k is in the reciprocal axes of the conventional cell."]}, "run_times": {"relaxation_and_ground_state": ["The learned potential PET-MAD, first guess at the structure, which DFT may not use (4 atoms): 16 s on 4 vCPUs (AMD EPYC).", "Our DFT code, r²SCAN+rVV10 single point, 2 runs (4 atoms): 4 s (50 k-points) and 5 s (100 k-points, spin-polarised) on 4 vCPUs (Intel Xeon).", "Our DFT code, r²SCAN+rVV10 relaxation, 2 runs (4 atoms): 10 s (100 k-points, 7 steps) and 14 s (392 k-points, 2 steps) on 4 vCPUs (Intel Xeon).", "Our DFT code, r²SCAN+rVV10 single point with band energies, 2 runs (4 atoms, 100 k-points): 7 s (bands at 68 k-points) and 9 s (bands at 27 k-points) on 4 vCPUs (Intel Xeon).", "Our DFT code, r²SCAN+rVV10+SOC single point with band energies (4 atoms, 50 k-points, bands at 10 k-points): 13 s on 4 vCPUs (Intel Xeon).", "Our DFT code, r²SCAN+rVV10+SOC single point with band energies (4 atoms, 50 k-points, with a search for the band edges over many further k-points): 17 s on 16 vCPUs (Intel Xeon).", "Together these used 9.7 vCPU-minutes."]}}